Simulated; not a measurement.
{"formula": "Ca3GaN3", "space_group": "P6_3/m", "property": "band gap", "method": {"name": "HSE06, without phonons or spin–orbit coupling, but for the values that name the coupling", "program": "dft", "known_error": "In our tests on 150 semiconductors to which it gave 1 to 4 eV, HSE06 missed the measured gap by 0.3 eV on average, and was up to about 1 eV too narrow in ionic ones."}, "caution": "The crystal's structure or ground state is in some doubt; see the notes after the results.", "structure": {"cell": {"a": 7.157, "c": 5.05}, "sites": [["Ca", "6h", 0.3515, 0.069, 0.25], ["Ga", "2c", "1/3", "2/3", 0.25], ["N", "6h", 0.0832, 0.6934, 0.25]], "relaxed_in": "r²SCAN", "starting_structure": "a calculated one from the Materials Project"}, "values": {"band_gap_eV": 1.86, "gap_type": "indirect", "valence_top_at": "M", "conduction_bottom_at": "Γ", "least_direct_gap_eV": 2.14, "least_direct_gap_at": "Γ", "band_gap_with_spin_orbit_eV": 1.86}, "ground_state": {"method": "r²SCAN", "program": "dft", "energy_above_hull_meV_per_atom": 0, "band_gap_eV": 1.3, "magnetic_order": "none"}, "notes_on_the_results": {"notes": ["Spin–orbit coupling doesn't change the gap in r²SCAN on this structure, and so is taken not to change HSE06's.", "The remaining notes are on the crystal's structure and ground state.", "Learned potentials relaxed some other structures of this formula and put them higher, and DFT didn't calculate them, so one may still be lower."]}, "run_times": {"this_property": ["HSE06 single point with band energies (14 atoms, 96 k-points, bands at 2 k-points): 38 s on 16 vCPUs (AMD EPYC).", "r²SCAN+SOC single point with band energies (14 atoms, 80 k-points, with a search for the band edges over many further k-points): 11 s on 16 vCPUs (AMD EPYC).", "Together these used 13 vCPU-minutes.", "Of these, the runs added for a study of the band edges with spin–orbit coupling (methods run: r²SCAN+SOC) used 2.9 vCPU-minutes.", "A calculation may also rest on runs that weren't added for it."]}}